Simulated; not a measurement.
{"formula": "CsHoS2", "space_group": "R-3m", "property": "large polarons", "method": {"name": "r²SCAN+rVV10, by Fröhlich's model and Feynman's solution of it, from the band masses, the Born charges and the vibrations at Γ, with the response to a field in r²SCAN", "program": "our DFT code", "known_error": "In our tests on six simple semiconductors and halides, the electrons' coupling lay within 20% of the value that follows from measurements in five (listed by Devreese, arXiv:cond-mat/0004497) and was half of it in CuCl (whose measured phonon we took from memory), and holes, edges of d or f bands and compounds of Pb, Bi or Po weren't tested; none of those tests used our PAW files with 4f in the core."}, "notes": ["With 4f held in the core, the band edges are those of the other electrons, and the real crystal may have a 4f level between them.", "Masses are in electron masses, at the polar phonons' energy from each band edge, and α is the Fröhlich coupling. The model leaves out short-range forces, which can trap a carrier whatever its α.", "Here k is in the reciprocal vectors of the cell that is given.", "The remaining notes are on the crystal's structure and ground state.", "Ho is calculated as trivalent, with its 4f electrons held in the core, so their moment and levels are left out. Its PAW file is pslibrary's, regenerated with an added f projector that was set by agreement with VASP.", "The gap in r²SCAN+rVV10 is usually too narrow, but the 4f levels that are left out, above all Pr's and Tb's, can really lie inside a wide gap, and make the real one narrower still."], "structure": {"cell": {"a": 4.032, "c": 24.042}, "sites": [["Cs", "3a", 0, 0, 0], ["Ho", "3b", 0, 0, 0.5], ["S", "6c", 0, 0, 0.2274]], "relaxed_in": "r²SCAN+rVV10", "starting_structure": "a calculated one from the Materials Project"}, "values": {"electron_frohlich_coupling": 1.83, "electron_polaron_binding_meV": 62, "electron_polaron_mass_m_e": 0.68, "hole_frohlich_coupling": 2.38, "hole_polaron_binding_meV": 80, "hole_polaron_mass_m_e": 1.4, "mean_longitudinal_polar_phonon_meV": 33}, "ground_state": {"method": "r²SCAN+rVV10", "program": "our DFT code", "energy_above_hull_meV_per_atom": 0, "magnetic_order_without_4f_moments": "none"}, "notes_on_the_results": {"notes": ["ε∞ is 4.67 and ε₀ is 11.6, and 1/ε∞ − 1/ε₀, as a mean over directions, is 0.127. The longitudinal polar modes that screen most lie between 27 and 36 meV.", "Electrons, at the zone-boundary point k = (0, 0.5, 1): the conductivity mass is 0.46, and α uses ⟨√m⟩² = 0.50. Summed over the polar modes, α is 1.83, and with a mean phonon of 33 meV the length √(ħ/2mω) is 15.1 Å. The polaron is bound by 62.2 meV, and its mass is 0.68. With the band's anisotropy, the coupling is taken to add to the polaron's mass as α = 2.05 would in a round band. By direction and band, the masses run from about 0.29 to 1.3 or more, so one mass stands for them only roughly.", "Holes, at Γ: the conductivity mass is 0.78, and α uses ⟨√m⟩² = 0.84, over 2 bands. Summed over the polar modes, α is 2.38, and with a mean phonon of 33 meV the length √(ħ/2mω) is 11.7 Å. The polaron is bound by 80.5 meV, and its mass is 1.4. With the band's anisotropy, the coupling is taken to add to the polaron's mass as α = 2.83 would in a round band. The bands' mixing, which is left out, would make the polaron heavier. By direction and band, the masses run from about 0.25 to 2.7 or more, so one mass stands for them only roughly."]}, "run_times": {"this_property": ["Our DFT code, r²SCAN+rVV10 finite-difference Γ-point phonons with their ground state (4 atoms, 100 k-points): 2.8 min on 4 vCPUs (AMD EPYC).", "Our DFT code, r²SCAN DFPT permittivity and Born charges with their ground state (4 atoms, 100 k-points, 240-point k-mesh for the field's response in a reduced basis, 1,400-point k-mesh for the sum of the electric susceptibility): 1.8 min on 4 vCPUs (AMD EPYC).", "Our DFT code, r²SCAN+rVV10 single point with band energies, 2 runs (4 atoms, 100 k-points): 10 s (bands at 56 k-points) and 12 s (bands at 98 k-points) on 4 vCPUs (AMD EPYC).", "Together these used 20 vCPU-minutes."]}}